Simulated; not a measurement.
{"material": "amorphous Ca₂Y₂O₅ on 4H-SiC", "family": "amorphous insulators on GaN and silicon carbide", "design": {"channel": "4H-SiC", "host": "Y", "guest": "Ca", "share": 0.5, "nitrogen": 0}, "what": "one periodic stack of amorphous Ca₂Y₂O₅ and 4H-SiC(0001), with two interfaces", "formula": "Ca22Y22C120H24O67Si120", "method": "Quenched from the melt with the learned potential PET-MAD, and partly relaxed in r²SCAN with the channel's inner planes held. The barriers use this stack's line-up, HSE06 edges for the channel, and dielectric-dependent PBE0 edges for the vibrating glass. The channel is two mirrored halves, whose backs are capped with hydrogen and face each other across a gap.", "check_against_measurements": {"summary": "Barriers for holes were compared with 18 photoemission values from three groups, mostly of simple oxides on GaN. A change of insulator within one group's values was 0.63 eV off, against 1.03 eV for predicting no change, but among the metal oxides alone it was hardly better than predicting no change. Barriers for electrons failed the same check (1.6 eV off, no better than no change), and oxynitrides, the interface's own dipole and the other properties are unchecked.", "properties": {"barrier for holes": {"bar": "missed, with an error in a change of 0.63 eV, where 0.5 was allowed and predicting no change gives 1.03", "least_change_taken_as_resolved": "0.65 eV"}}, "failed": {"barrier for electrons": "an error in a change of 1.63 eV, against a bar of 0.50 and 1.60 for predicting no change"}}, "known_limit": "Against 12 measured cases on GaN and SiC, ten of this method's conduction edges were within about 0.8 eV, as often high as low. MgO's was about 3 eV too low, and that of an oxide of Al and Ti 1.5 eV too high. So a change in the barrier for electrons between insulators was no better than predicting none.", "caveats": ["By our own rule, a cell is partly crystallised if its cations' strongest Bragg peak is over half a perfect crystal's. Glassy ones have 0.15 to 0.4 of it, and some lie between.", "The hybrid's gaps of these glasses can miss those of real films by about 2 eV either way. Silica's is 9.9 eV against a measured 8.9 (Afanas'ev and Stesmans, 2000), and MgO's barriers on GaN are 2.3 eV for holes and 0.1 for electrons, against a measured 1.2 and 2.8 (Supardan and colleagues, 2019)."], "quench_ps": 13.8, "partly_crystallised": false, "strongest_bragg_peak_of_the_cations": 0.314, "barriers_ev": {"electrons": -0.751, "holes": 2.943}, "r2scan_gap_at_one_k_point_ev": 0.934, "largest_force_left_ev_angstrom": 0.068, "structure_from_learned_potential": {"lattice_angstrom": [[9.228, 5.328, 0.0], [-9.228, 5.328, 0.0], [0.0, 0.0, 51.022]], "sites_fractional": [["Si", 0.9973, 0.5018, 0.5392], ["Si", 0.1654, 0.8354, 0.5368], ["Si", 0.9997, 0.0027, 0.536], ["Si", 0.1661, 0.3298, 0.5378], ["Si", 0.3296, 0.6652, 0.5384], ["Si", 0.3374, 0.1673, 0.5374], ["Si", 0.4987, 0.5044, 0.5376], ["Si", 0.6666, 0.8359, 0.5383], ["Si", 0.4941, 0.9936, 0.5359], ["Si", 0.6651, 0.3398, 0.5364], ["Si", 0.8334, 0.6706, 0.5387], ["Si", 0.8277, 0.1671, 0.5382], ["C", 0.1642, 0.6664, 0.5255], ["C", 0.3318, 0.9996, 0.5241], ["C", 0.169, 0.1673, 0.5248], ["C", 0.3298, 0.4995, 0.5253], ["C", 0.4975, 0.8292, 0.5248], ["C", 0.4989, 0.3374, 0.5245], ["C", 0.6673, 0.6691, 0.5255], ["C", 0.8318, 0.0032, 0.525], ["C", 0.6624, 0.1675, 0.5253], ["C", 0.8343, 0.5042, 0.5254], ["C", 0.9982, 0.8344, 0.5248], ["C", 0.9983, 0.3337, 0.5264], ["Si", 0.1661, 0.6662, 0.4883], ["Si", 0.3328, 0.9999, 0.4875], ["Si", 0.1674, 0.1671, 0.4878], ["Si", 0.3326, 0.5, 0.4881], ["Si", 0.4993, 0.8319, 0.4879], ["Si", 0.4997, 0.3342, 0.4878], ["Si", 0.667, 0.6671, 0.4883], ["Si", 0.8327, 0.0006, 0.488], ["Si", 0.6661, 0.1668, 0.488], ["Si", 0.8339, 0.5013, 0.4882], ["Si", 0.9993, 0.833, 0.4879], ["Si", 0.9997, 0.3335, 0.4886], ["C", 0.1667, 0.5, 0.4755], ["C", 0.3333, 0.8333, 0.4755], ["C", 0.1667, 1.0, 0.4755], ["C", 0.3333, 0.3333, 0.4755], ["C", 0.5, 0.6667, 0.4755], ["C", 0.5, 0.1667, 0.4755], ["C", 0.6667, 0.5, 0.4755], ["C", 0.8333, 0.8333, 0.4755], ["C", 0.6667, 1.0, 0.4755], ["C", 0.8333, 0.3333, 0.4755], ["C", 0.0, 0.6667, 0.4755], ["C", 0.0, 0.1667, 0.4755], ["Si", 0.1667, 0.5, 0.4384], ["Si", 0.3333, 0.8333, 0.4384], ["Si", 0.1667, 1.0, 0.4384], ["Si", 0.3333, 0.3333, 0.4384], ["Si", 0.5, 0.6667, 0.4384], ["Si", 0.5, 0.1667, 0.4384], ["Si", 0.6667, 0.5, 0.4384], ["Si", 0.8333, 0.8333, 0.4384], ["Si", 0.6667, 1.0, 0.4384], ["Si", 0.8333, 0.3333, 0.4384], ["Si", 0.0, 0.6667, 0.4384], ["Si", 0.0, 0.1667, 0.4384], ["C", 0.1667, 0.6667, 0.4261], ["C", 0.3333, 0.0, 0.4261], ["C", 0.1667, 0.1667, 0.4261], ["C", 0.3333, 0.5, 0.4261], ["C", 0.5, 0.8333, 0.4261], ["C", 0.5, 0.3333, 0.4261], ["C", 0.6667, 0.6667, 0.4261], ["C", 0.8333, 0.0, 0.4261], ["C", 0.6667, 0.1667, 0.4261], ["C", 0.8333, 0.5, 0.4261], ["C", 0.0, 0.8333, 0.4261], ["C", 0.0, 0.3333, 0.4261], ["Si", 0.1667, 0.6667, 0.3891], ["Si", 0.3333, 0.0, 0.3891], ["Si", 0.1667, 0.1667, 0.3891], ["Si", 0.3333, 0.5, 0.3891], ["Si", 0.5, 0.8333, 0.3891], ["Si", 0.5, 0.3333, 0.3891], ["Si", 0.6667, 0.6667, 0.3891], ["Si", 0.8333, 0.0, 0.3891], ["Si", 0.6667, 0.1667, 0.3891], ["Si", 0.8333, 0.5, 0.3891], ["Si", 0.0, 0.8333, 0.3891], ["Si", 0.0, 0.3333, 0.3891], ["C", 1.0, 0.5, 0.3768], ["C", 0.1667, 0.8333, 0.3768], ["C", 0.0, 0.0, 0.3768], ["C", 0.1667, 0.3333, 0.3768], ["C", 0.3333, 0.6667, 0.3768], ["C", 0.3333, 0.1667, 0.3768], ["C", 0.5, 0.5, 0.3768], ["C", 0.6667, 0.8333, 0.3768], ["C", 0.5, 1.0, 0.3768], ["C", 0.6667, 0.3333, 0.3768], ["C", 0.8333, 0.6667, 0.3768], ["C", 0.8333, 0.1667, 0.3768], ["Si", 1.0, 0.5, 0.3397], ["Si", 0.1667, 0.8333, 0.3397], ["Si", 0.0, 0.0, 0.3397], ["Si", 0.1667, 0.3333, 0.3397], ["Si", 0.3333, 0.6667, 0.3397], ["Si", 0.3333, 0.1667, 0.3397], ["Si", 0.5, 0.5, 0.3397], ["Si", 0.6667, 0.8333, 0.3397], ["Si", 0.5, 1.0, 0.3397], ["Si", 0.6667, 0.3333, 0.3397], ["Si", 0.8333, 0.6667, 0.3397], ["Si", 0.8333, 0.1667, 0.3397], ["C", 0.1667, 0.6667, 0.3274], ["C", 0.3333, 0.0, 0.3274], ["C", 0.1667, 0.1667, 0.3274], ["C", 0.3333, 0.5, 0.3274], ["C", 0.5, 0.8333, 0.3274], ["C", 0.5, 0.3333, 0.3274], ["C", 0.6667, 0.6667, 0.3274], ["C", 0.8333, 0.0, 0.3274], ["C", 0.6667, 0.1667, 0.3274], ["C", 0.8333, 0.5, 0.3274], ["C", 0.0, 0.8333, 0.3274], ["C", 0.0, 0.3333, 0.3274], ["H", 0.1667, 0.6667, 0.3064], ["H", 0.3333, 0.0, 0.3064], ["H", 0.1667, 0.1667, 0.3064], ["H", 0.3333, 0.5, 0.3064], ["H", 0.5, 0.8333, 0.3064], ["H", 0.5, 0.3333, 0.3064], ["H", 0.6667, 0.6667, 0.3064], ["H", 0.8333, 0.0, 0.3064], ["H", 0.6667, 0.1667, 0.3064], ["H", 0.8333, 0.5, 0.3064], ["H", 0.0, 0.8333, 0.3064], ["H", 0.0, 0.3333, 0.3064], ["Si", 0.9984, 0.4982, 0.0], ["Si", 0.1705, 0.8376, 0.9997], ["Si", 0.0033, 0.0042, 0.9996], ["Si", 0.1644, 0.3339, 0.0002], ["Si", 0.3326, 0.6669, 0.9994], ["Si", 0.3383, 0.1729, 0.0], ["Si", 0.5026, 0.5008, 0.0006], ["Si", 0.664, 0.8332, 0.9978], ["Si", 0.499, 0.0008, 0.9996], ["Si", 0.6692, 0.3361, 0.0009], ["Si", 0.8363, 0.6682, 0.9991], ["Si", 0.8324, 0.1667, 0.9988], ["C", 0.1664, 0.6678, 0.0116], ["C", 0.3341, 0.003, 0.0123], ["C", 0.1685, 0.1695, 0.0123], ["C", 0.3336, 0.5005, 0.012], ["C", 0.4994, 0.8332, 0.0118], ["C", 0.5025, 0.336, 0.0132], ["C", 0.6694, 0.6697, 0.0115], ["C", 0.8329, 0.9997, 0.011], ["C", 0.6672, 0.1667, 0.0122], ["C", 0.8358, 0.5033, 0.0127], ["C", 0.0021, 0.8359, 0.0116], ["C", 0.9981, 0.3325, 0.0124], ["Si", 0.1667, 0.667, 0.049], ["Si", 0.3334, 0.0005, 0.0492], ["Si", 0.1669, 0.1671, 0.0492], ["Si", 0.3333, 0.5001, 0.0491], ["Si", 0.5001, 0.8332, 0.0489], ["Si", 0.5003, 0.3336, 0.0496], ["Si", 0.6674, 0.6676, 0.0488], ["Si", 0.8329, 0.9998, 0.0486], ["Si", 0.6669, 0.1664, 0.0491], ["Si", 0.8339, 0.5008, 0.0494], ["Si", 0.0003, 0.8337, 0.049], ["Si", 0.9992, 0.3329, 0.0493], ["C", 0.1667, 0.5, 0.0616], ["C", 0.3333, 0.8333, 0.0616], ["C", 0.1667, 1.0, 0.0616], ["C", 0.3333, 0.3333, 0.0616], ["C", 0.5, 0.6667, 0.0616], ["C", 0.5, 0.1667, 0.0616], ["C", 0.6667, 0.5, 0.0616], ["C", 0.8333, 0.8333, 0.0616], ["C", 0.6667, 1.0, 0.0616], ["C", 0.8333, 0.3333, 0.0616], ["C", 0.0, 0.6667, 0.0616], ["C", 0.0, 0.1667, 0.0616], ["Si", 0.1667, 0.5, 0.0987], ["Si", 0.3333, 0.8333, 0.0987], ["Si", 0.1667, 1.0, 0.0987], ["Si", 0.3333, 0.3333, 0.0987], ["Si", 0.5, 0.6667, 0.0987], ["Si", 0.5, 0.1667, 0.0987], ["Si", 0.6667, 0.5, 0.0987], ["Si", 0.8333, 0.8333, 0.0987], ["Si", 0.6667, 1.0, 0.0987], ["Si", 0.8333, 0.3333, 0.0987], ["Si", 0.0, 0.6667, 0.0987], ["Si", 0.0, 0.1667, 0.0987], ["C", 0.1667, 0.6667, 0.1111], ["C", 0.3333, 0.0, 0.1111], ["C", 0.1667, 0.1667, 0.1111], ["C", 0.3333, 0.5, 0.1111], ["C", 0.5, 0.8333, 0.1111], ["C", 0.5, 0.3333, 0.1111], ["C", 0.6667, 0.6667, 0.1111], ["C", 0.8333, 0.0, 0.1111], ["C", 0.6667, 0.1667, 0.1111], ["C", 0.8333, 0.5, 0.1111], ["C", 0.0, 0.8333, 0.1111], ["C", 0.0, 0.3333, 0.1111], ["Si", 0.1667, 0.6667, 0.1481], ["Si", 0.3333, 0.0, 0.1481], ["Si", 0.1667, 0.1667, 0.1481], ["Si", 0.3333, 0.5, 0.1481], ["Si", 0.5, 0.8333, 0.1481], ["Si", 0.5, 0.3333, 0.1481], ["Si", 0.6667, 0.6667, 0.1481], ["Si", 0.8333, 0.0, 0.1481], ["Si", 0.6667, 0.1667, 0.1481], ["Si", 0.8333, 0.5, 0.1481], ["Si", 0.0, 0.8333, 0.1481], ["Si", 0.0, 0.3333, 0.1481], ["C", 1.0, 0.5, 0.1603], ["C", 0.1667, 0.8333, 0.1603], ["C", 0.0, 0.0, 0.1603], ["C", 0.1667, 0.3333, 0.1603], ["C", 0.3333, 0.6667, 0.1603], ["C", 0.3333, 0.1667, 0.1603], ["C", 0.5, 0.5, 0.1603], ["C", 0.6667, 0.8333, 0.1603], ["C", 0.5, 1.0, 0.1603], ["C", 0.6667, 0.3333, 0.1603], ["C", 0.8333, 0.6667, 0.1603], ["C", 0.8333, 0.1667, 0.1603], ["Si", 1.0, 0.5, 0.1974], ["Si", 0.1667, 0.8333, 0.1974], ["Si", 0.0, 0.0, 0.1974], ["Si", 0.1667, 0.3333, 0.1974], ["Si", 0.3333, 0.6667, 0.1974], ["Si", 0.3333, 0.1667, 0.1974], ["Si", 0.5, 0.5, 0.1974], ["Si", 0.6667, 0.8333, 0.1974], ["Si", 0.5, 1.0, 0.1974], ["Si", 0.6667, 0.3333, 0.1974], ["Si", 0.8333, 0.6667, 0.1974], ["Si", 0.8333, 0.1667, 0.1974], ["C", 0.1667, 0.6667, 0.2098], ["C", 0.3333, 0.0, 0.2098], ["C", 0.1667, 0.1667, 0.2098], ["C", 0.3333, 0.5, 0.2098], ["C", 0.5, 0.8333, 0.2098], ["C", 0.5, 0.3333, 0.2098], ["C", 0.6667, 0.6667, 0.2098], ["C", 0.8333, 0.0, 0.2098], ["C", 0.6667, 0.1667, 0.2098], ["C", 0.8333, 0.5, 0.2098], ["C", 0.0, 0.8333, 0.2098], ["C", 0.0, 0.3333, 0.2098], ["H", 0.1667, 0.6667, 0.2307], ["H", 0.3333, 0.0, 0.2307], ["H", 0.1667, 0.1667, 0.2307], ["H", 0.3333, 0.5, 0.2307], ["H", 0.5, 0.8333, 0.2307], ["H", 0.5, 0.3333, 0.2307], ["H", 0.6667, 0.6667, 0.2307], ["H", 0.8333, 0.0, 0.2307], ["H", 0.6667, 0.1667, 0.2307], ["H", 0.8333, 0.5, 0.2307], ["H", 0.0, 0.8333, 0.2307], ["H", 0.0, 0.3333, 0.2307], ["Y", 0.0211, 0.6675, 0.9417], ["Y", 0.0755, 0.1695, 0.8862], ["O", 0.6662, 0.3507, 0.5684], ["O", 0.1665, 0.8409, 0.5687], ["Y", 0.9969, 0.3287, 0.9383], ["O", 0.4928, 0.5124, 0.5695], ["O", 0.3383, 0.8556, 0.6683], ["O", 0.8268, 0.8718, 0.6168], ["Ca", 0.6618, 0.4907, 0.9426], ["Y", 0.3246, 0.8377, 0.5974], ["Y", 0.3425, 0.4963, 0.9439], ["O", 0.0558, 0.9883, 0.7753], ["Y", 0.2475, 0.0228, 0.6457], ["Ca", 0.1797, 0.2886, 0.6478], ["Ca", 0.1509, 0.4268, 0.7091], ["O", 0.0146, 0.0117, 0.9673], ["O", 0.5925, 0.4534, 0.7075], ["O", 0.1406, 0.4706, 0.6663], ["Y", 0.6123, 0.1648, 0.5908], ["O", 0.7517, 0.3396, 0.7582], ["O", 0.4796, 0.8008, 0.6232], ["O", 0.6563, 0.8314, 0.9656], ["O", 0.8755, 0.1267, 0.9101], ["O", 0.062, 0.5415, 0.9123], ["Ca", 0.8184, 0.8787, 0.6614], ["O", 0.3424, 0.1806, 0.9682], ["O", 0.5624, 0.1609, 0.8538], ["O", 0.3517, 0.1374, 0.7482], ["Y", 0.55, 0.1407, 0.7577], ["O", 0.4927, 0.9985, 0.968], ["Y", 0.189, 0.0276, 0.9426], ["O", 0.5672, 0.0212, 0.7258], ["Ca", 0.6475, 0.1741, 0.9432], ["O", 0.9938, 0.5014, 0.5717], ["O", 0.4219, 0.0483, 0.6181], ["O", 0.776, 0.0812, 0.6682], ["O", 0.8125, 0.1646, 0.5707], ["O", 0.5044, 0.4984, 0.9685], ["O", 0.0014, 0.8375, 0.9201], ["Ca", 0.1723, 0.873, 0.7632], ["O", 0.1156, 0.7816, 0.7226], ["Y", 0.7809, 0.0841, 0.7099], ["Ca", 0.5589, 0.0115, 0.6478], ["Ca", 0.0599, 0.0094, 0.8194], ["O", 0.4831, 0.9758, 0.5677], ["O", 0.0038, 0.2907, 0.6223], ["O", 0.4231, 0.9915, 0.793], ["Y", 0.9265, 0.0946, 0.5982], ["O", 0.1567, 0.2209, 0.7218], ["O", 0.3176, 0.6592, 0.5709], ["Y", 0.3746, 0.6509, 0.6579], ["Y", 0.1492, 0.4678, 0.5954], ["O", 0.1248, 0.3375, 0.8599], ["O", 0.1434, 0.1045, 0.6185], ["Ca", 0.0684, 0.7079, 0.6679], ["O", 0.357, 0.1723, 0.5689], ["O", 0.222, 0.9343, 0.8379], ["O", 0.5904, 0.6706, 0.6643], ["Ca", 0.5927, 0.6658, 0.7081], ["Y", 0.275, 0.7817, 0.8174], ["Ca", 0.8402, 0.9243, 0.9387], ["Y", 0.0132, 0.8579, 0.5957], ["O", 0.1175, 0.676, 0.7893], ["O", 0.3589, 0.2406, 0.6641], ["O", 0.1815, 0.3539, 0.9148], ["O", 0.9946, 0.4916, 0.9678], ["O", 0.2397, 0.0975, 0.8996], ["Y", 0.4101, 0.1298, 0.8224], ["Y", 0.4711, 0.1709, 0.8908], ["O", 0.7188, 0.2587, 0.6277], ["O", 0.174, 0.8436, 0.9669], ["O", 0.3689, 0.6374, 0.7045], ["O", 0.8418, 0.6791, 0.5712], ["Y", 0.2248, 0.539, 0.8845], ["Ca", 0.8005, 0.4581, 0.7148], ["O", 0.4121, 0.646, 0.9111], ["O", 0.0505, 0.9135, 0.6714], ["O", 0.8439, 0.6661, 0.9667], ["Ca", 0.3791, 0.2566, 0.708], ["O", 0.2878, 0.6331, 0.8434], ["Y", 0.1915, 0.2071, 0.7649], ["O", 0.6701, 0.8413, 0.5698], ["Ca", 0.8037, 0.498, 0.5993], ["O", 0.6009, 0.4852, 0.6158], ["O", 0.1561, 0.3378, 0.968], ["O", 0.3257, 0.481, 0.6217], ["Ca", 0.4723, 0.8369, 0.9384], ["O", 0.1183, 0.354, 0.7816], ["Ca", 0.9795, 0.4494, 0.7743], ["Y", 0.5964, 0.6948, 0.6026], ["O", 0.0028, 0.008, 0.5679], ["O", 0.1678, 0.3194, 0.5705], ["Ca", 0.0838, 0.8762, 0.8778], ["O", 0.6318, 0.3304, 0.9132], ["O", 0.5307, 0.0209, 0.9073], ["O", 0.6738, 0.3438, 0.9695], ["O", 0.8043, 0.8925, 0.7093], ["Ca", 0.7032, 0.0828, 0.8783], ["Ca", 0.2258, 0.4105, 0.8211], ["Ca", 0.6061, 0.455, 0.6594], ["O", 0.3279, 0.6604, 0.9672], ["Ca", 0.0348, 0.9474, 0.7137], ["O", 0.9752, 0.981, 0.8605], ["Ca", 0.347, 0.8329, 0.711], ["Y", 0.8911, 0.3284, 0.6577], ["O", 0.8335, 0.169, 0.9665], ["Y", 0.3857, 0.333, 0.597], ["O", 0.2785, 0.225, 0.8115], ["O", 0.9065, 0.3201, 0.7065], ["O", 0.1224, 0.7818, 0.6233], ["O", 0.8481, 0.5052, 0.6694]]}, "structure_after_r2scan": {"lattice_angstrom": [[9.228, 5.328, 0.0], [-9.228, 5.328, 0.0], [0.0, 0.0, 51.022]], "sites_fractional": [["Si", 1.0, 0.4997, 0.5388], ["Si", 0.1678, 0.8341, 0.5365], ["Si", 0.0013, 0.0005, 0.5356], ["Si", 0.1659, 0.3276, 0.5372], ["Si", 0.332, 0.6655, 0.5377], ["Si", 0.3355, 0.1657, 0.537], ["Si", 0.5002, 0.5031, 0.5373], ["Si", 0.6673, 0.8343, 0.5378], ["Si", 0.4961, 0.9946, 0.5356], ["Si", 0.6644, 0.336, 0.5369], ["Si", 0.8348, 0.6693, 0.5385], ["Si", 0.8316, 0.1651, 0.5377], ["C", 0.1656, 0.6653, 0.5253], ["C", 0.3329, 0.9992, 0.524], ["C", 0.1686, 0.1657, 0.5243], ["C", 0.331, 0.4985, 0.5255], ["C", 0.4991, 0.8299, 0.5246], ["C", 0.4998, 0.3358, 0.5247], ["C", 0.6683, 0.6678, 0.5254], ["C", 0.8332, 0.0009, 0.5248], ["C", 0.6651, 0.1669, 0.5255], ["C", 0.8343, 0.5013, 0.526], ["C", 0.9999, 0.8325, 0.5247], ["C", 0.9996, 0.3325, 0.5259], ["Si", 0.1663, 0.666, 0.4881], ["Si", 0.333, 0.9998, 0.4875], ["Si", 0.1673, 0.1668, 0.4876], ["Si", 0.3327, 0.4997, 0.4881], ["Si", 0.4995, 0.832, 0.4878], ["Si", 0.5, 0.334, 0.4878], ["Si", 0.6672, 0.6668, 0.4882], ["Si", 0.833, 0.0001, 0.4879], ["Si", 0.6665, 0.1667, 0.488], ["Si", 0.8337, 0.5006, 0.4883], ["Si", 0.9996, 0.8327, 0.4878], ["Si", 1.0, 0.3332, 0.4883], ["C", 0.1667, 0.5, 0.4755], ["C", 0.3333, 0.8333, 0.4755], ["C", 0.1667, 1.0, 0.4755], ["C", 0.3333, 0.3333, 0.4755], ["C", 0.5, 0.6667, 0.4755], ["C", 0.5, 0.1667, 0.4755], ["C", 0.6667, 0.5, 0.4755], ["C", 0.8333, 0.8333, 0.4755], ["C", 0.6667, 1.0, 0.4755], ["C", 0.8333, 0.3333, 0.4755], ["C", 0.0, 0.6667, 0.4755], ["C", 0.0, 0.1667, 0.4755], ["Si", 0.1667, 0.5, 0.4384], ["Si", 0.3333, 0.8333, 0.4384], ["Si", 0.1667, 1.0, 0.4384], ["Si", 0.3333, 0.3333, 0.4384], ["Si", 0.5, 0.6667, 0.4384], ["Si", 0.5, 0.1667, 0.4384], ["Si", 0.6667, 0.5, 0.4384], ["Si", 0.8333, 0.8333, 0.4384], ["Si", 0.6667, 1.0, 0.4384], ["Si", 0.8333, 0.3333, 0.4384], ["Si", 0.0, 0.6667, 0.4384], ["Si", 0.0, 0.1667, 0.4384], ["C", 0.1667, 0.6667, 0.4261], ["C", 0.3333, 0.0, 0.4261], ["C", 0.1667, 0.1667, 0.4261], ["C", 0.3333, 0.5, 0.4261], ["C", 0.5, 0.8333, 0.4261], ["C", 0.5, 0.3333, 0.4261], ["C", 0.6667, 0.6667, 0.4261], ["C", 0.8333, 0.0, 0.4261], ["C", 0.6667, 0.1667, 0.4261], ["C", 0.8333, 0.5, 0.4261], ["C", 0.0, 0.8333, 0.4261], ["C", 0.0, 0.3333, 0.4261], ["Si", 0.1667, 0.6667, 0.3891], ["Si", 0.3333, 0.0, 0.3891], ["Si", 0.1667, 0.1667, 0.3891], ["Si", 0.3333, 0.5, 0.3891], ["Si", 0.5, 0.8333, 0.3891], ["Si", 0.5, 0.3333, 0.3891], ["Si", 0.6667, 0.6667, 0.3891], ["Si", 0.8333, 0.0, 0.3891], ["Si", 0.6667, 0.1667, 0.3891], ["Si", 0.8333, 0.5, 0.3891], ["Si", 0.0, 0.8333, 0.3891], ["Si", 0.0, 0.3333, 0.3891], ["C", 1.0, 0.5, 0.3768], ["C", 0.1667, 0.8333, 0.3768], ["C", 0.0, 0.0, 0.3768], ["C", 0.1667, 0.3333, 0.3768], ["C", 0.3333, 0.6667, 0.3768], ["C", 0.3333, 0.1667, 0.3768], ["C", 0.5, 0.5, 0.3768], ["C", 0.6667, 0.8333, 0.3768], ["C", 0.5, 1.0, 0.3768], ["C", 0.6667, 0.3333, 0.3768], ["C", 0.8333, 0.6667, 0.3768], ["C", 0.8333, 0.1667, 0.3768], ["Si", 1.0, 0.5, 0.3397], ["Si", 0.1667, 0.8333, 0.3397], ["Si", 0.0, 0.0, 0.3397], ["Si", 0.1667, 0.3333, 0.3397], ["Si", 0.3333, 0.6667, 0.3397], ["Si", 0.3333, 0.1667, 0.3397], ["Si", 0.5, 0.5, 0.3397], ["Si", 0.6667, 0.8333, 0.3397], ["Si", 0.5, 1.0, 0.3397], ["Si", 0.6667, 0.3333, 0.3397], ["Si", 0.8333, 0.6667, 0.3397], ["Si", 0.8333, 0.1667, 0.3397], ["C", 0.1667, 0.6667, 0.3274], ["C", 0.3333, 0.0, 0.3274], ["C", 0.1667, 0.1667, 0.3274], ["C", 0.3333, 0.5, 0.3274], ["C", 0.5, 0.8333, 0.3274], ["C", 0.5, 0.3333, 0.3274], ["C", 0.6667, 0.6667, 0.3274], ["C", 0.8333, 0.0, 0.3274], ["C", 0.6667, 0.1667, 0.3274], ["C", 0.8333, 0.5, 0.3274], ["C", 0.0, 0.8333, 0.3274], ["C", 0.0, 0.3333, 0.3274], ["H", 0.1667, 0.6667, 0.3064], ["H", 0.3333, 0.0, 0.3064], ["H", 0.1667, 0.1667, 0.3064], ["H", 0.3333, 0.5, 0.3064], ["H", 0.5, 0.8333, 0.3064], ["H", 0.5, 0.3333, 0.3064], ["H", 0.6667, 0.6667, 0.3064], ["H", 0.8333, 0.0, 0.3064], ["H", 0.6667, 0.1667, 0.3064], ["H", 0.8333, 0.5, 0.3064], ["H", 0.0, 0.8333, 0.3064], ["H", 0.0, 0.3333, 0.3064], ["Si", 0.9966, 0.4953, 0.0003], ["Si", 0.1692, 0.8356, 0.0001], ["Si", 0.0024, 0.0026, 0.9997], ["Si", 0.1629, 0.3315, 0.0007], ["Si", 0.3306, 0.665, 0.9997], ["Si", 0.3373, 0.1715, 0.0002], ["Si", 0.5018, 0.4996, 0.0009], ["Si", 0.6628, 0.8315, 0.9982], ["Si", 0.4968, 0.9988, 0.9999], ["Si", 0.6677, 0.3349, 0.0011], ["Si", 0.835, 0.6669, 0.9991], ["Si", 0.8307, 0.1649, 0.9992], ["C", 0.1647, 0.6657, 0.0116], ["C", 0.3328, 0.0015, 0.0124], ["C", 0.1675, 0.1677, 0.0123], ["C", 0.3326, 0.4991, 0.012], ["C", 0.4981, 0.8318, 0.0118], ["C", 0.5014, 0.3346, 0.0132], ["C", 0.6685, 0.6683, 0.0115], ["C", 0.8322, 0.9984, 0.0109], ["C", 0.6656, 0.1654, 0.0121], ["C", 0.8347, 0.5019, 0.0125], ["C", 0.0009, 0.8343, 0.0115], ["C", 0.997, 0.3307, 0.0126], ["Si", 0.1663, 0.6666, 0.0491], ["Si", 0.3331, 0.0002, 0.0493], ["Si", 0.1667, 0.1667, 0.0493], ["Si", 0.3332, 0.4998, 0.0493], ["Si", 0.4998, 0.8329, 0.049], ["Si", 0.5, 0.3333, 0.0497], ["Si", 0.6673, 0.6672, 0.0489], ["Si", 0.8328, 0.9995, 0.0487], ["Si", 0.6665, 0.1661, 0.0492], ["Si", 0.8337, 0.5006, 0.0494], ["Si", 1.0, 0.8333, 0.049], ["Si", 0.9989, 0.3325, 0.0494], ["C", 0.1667, 0.5, 0.0616], ["C", 0.3333, 0.8333, 0.0616], ["C", 0.1667, 1.0, 0.0616], ["C", 0.3333, 0.3333, 0.0616], ["C", 0.5, 0.6667, 0.0616], ["C", 0.5, 0.1667, 0.0616], ["C", 0.6667, 0.5, 0.0616], ["C", 0.8333, 0.8333, 0.0616], ["C", 0.6667, 1.0, 0.0616], ["C", 0.8333, 0.3333, 0.0616], ["C", 0.0, 0.6667, 0.0616], ["C", 0.0, 0.1667, 0.0616], ["Si", 0.1667, 0.5, 0.0987], ["Si", 0.3333, 0.8333, 0.0987], ["Si", 0.1667, 1.0, 0.0987], ["Si", 0.3333, 0.3333, 0.0987], ["Si", 0.5, 0.6667, 0.0987], ["Si", 0.5, 0.1667, 0.0987], ["Si", 0.6667, 0.5, 0.0987], ["Si", 0.8333, 0.8333, 0.0987], ["Si", 0.6667, 1.0, 0.0987], ["Si", 0.8333, 0.3333, 0.0987], ["Si", 0.0, 0.6667, 0.0987], ["Si", 0.0, 0.1667, 0.0987], ["C", 0.1667, 0.6667, 0.1111], ["C", 0.3333, 0.0, 0.1111], ["C", 0.1667, 0.1667, 0.1111], ["C", 0.3333, 0.5, 0.1111], ["C", 0.5, 0.8333, 0.1111], ["C", 0.5, 0.3333, 0.1111], ["C", 0.6667, 0.6667, 0.1111], ["C", 0.8333, 0.0, 0.1111], ["C", 0.6667, 0.1667, 0.1111], ["C", 0.8333, 0.5, 0.1111], ["C", 0.0, 0.8333, 0.1111], ["C", 0.0, 0.3333, 0.1111], ["Si", 0.1667, 0.6667, 0.1481], ["Si", 0.3333, 0.0, 0.1481], ["Si", 0.1667, 0.1667, 0.1481], ["Si", 0.3333, 0.5, 0.1481], ["Si", 0.5, 0.8333, 0.1481], ["Si", 0.5, 0.3333, 0.1481], ["Si", 0.6667, 0.6667, 0.1481], ["Si", 0.8333, 0.0, 0.1481], ["Si", 0.6667, 0.1667, 0.1481], ["Si", 0.8333, 0.5, 0.1481], ["Si", 0.0, 0.8333, 0.1481], ["Si", 0.0, 0.3333, 0.1481], ["C", 1.0, 0.5, 0.1603], ["C", 0.1667, 0.8333, 0.1603], ["C", 0.0, 0.0, 0.1603], ["C", 0.1667, 0.3333, 0.1603], ["C", 0.3333, 0.6667, 0.1603], ["C", 0.3333, 0.1667, 0.1603], ["C", 0.5, 0.5, 0.1603], ["C", 0.6667, 0.8333, 0.1603], ["C", 0.5, 1.0, 0.1603], ["C", 0.6667, 0.3333, 0.1603], ["C", 0.8333, 0.6667, 0.1603], ["C", 0.8333, 0.1667, 0.1603], ["Si", 1.0, 0.5, 0.1974], ["Si", 0.1667, 0.8333, 0.1974], ["Si", 0.0, 0.0, 0.1974], ["Si", 0.1667, 0.3333, 0.1974], ["Si", 0.3333, 0.6667, 0.1974], ["Si", 0.3333, 0.1667, 0.1974], ["Si", 0.5, 0.5, 0.1974], ["Si", 0.6667, 0.8333, 0.1974], ["Si", 0.5, 1.0, 0.1974], ["Si", 0.6667, 0.3333, 0.1974], ["Si", 0.8333, 0.6667, 0.1974], ["Si", 0.8333, 0.1667, 0.1974], ["C", 0.1667, 0.6667, 0.2098], ["C", 0.3333, 0.0, 0.2098], ["C", 0.1667, 0.1667, 0.2098], ["C", 0.3333, 0.5, 0.2098], ["C", 0.5, 0.8333, 0.2098], ["C", 0.5, 0.3333, 0.2098], ["C", 0.6667, 0.6667, 0.2098], ["C", 0.8333, 0.0, 0.2098], ["C", 0.6667, 0.1667, 0.2098], ["C", 0.8333, 0.5, 0.2098], ["C", 0.0, 0.8333, 0.2098], ["C", 0.0, 0.3333, 0.2098], ["H", 0.1667, 0.6667, 0.2307], ["H", 0.3333, 0.0, 0.2307], ["H", 0.1667, 0.1667, 0.2307], ["H", 0.3333, 0.5, 0.2307], ["H", 0.5, 0.8333, 0.2307], ["H", 0.5, 0.3333, 0.2307], ["H", 0.6667, 0.6667, 0.2307], ["H", 0.8333, 0.0, 0.2307], ["H", 0.6667, 0.1667, 0.2307], ["H", 0.8333, 0.5, 0.2307], ["H", 0.0, 0.8333, 0.2307], ["H", 0.0, 0.3333, 0.2307], ["Y", 0.0234, 0.6614, 0.9426], ["Y", 0.074, 0.1571, 0.8871], ["O", 0.6607, 0.3399, 0.5695], ["O", 0.1719, 0.8376, 0.5686], ["Y", 0.9949, 0.318, 0.9394], ["O", 0.4983, 0.5112, 0.5694], ["O", 0.3544, 0.8479, 0.6687], ["O", 0.8414, 0.8797, 0.6165], ["Ca", 0.6593, 0.487, 0.9432], ["Y", 0.3354, 0.8408, 0.5967], ["Y", 0.339, 0.49, 0.9452], ["O", 0.0734, 0.9827, 0.7756], ["Y", 0.2611, 0.0237, 0.6454], ["Ca", 0.2025, 0.2944, 0.647], ["Ca", 0.1709, 0.423, 0.7093], ["O", 0.015, 0.0091, 0.9671], ["O", 0.6138, 0.4511, 0.7078], ["O", 0.162, 0.4686, 0.667], ["Y", 0.6352, 0.1599, 0.5913], ["O", 0.7698, 0.3264, 0.7592], ["O", 0.4927, 0.8012, 0.6229], ["O", 0.6546, 0.8284, 0.9658], ["O", 0.8742, 0.111, 0.9098], ["O", 0.0661, 0.5342, 0.9128], ["Ca", 0.8361, 0.8802, 0.6609], ["O", 0.3423, 0.1796, 0.9681], ["O", 0.5646, 0.1444, 0.8548], ["O", 0.3787, 0.1444, 0.7498], ["Y", 0.5665, 0.1312, 0.7591], ["O", 0.4882, 0.9946, 0.9682], ["Y", 0.1903, 0.0238, 0.9434], ["O", 0.5833, 0.0155, 0.7268], ["Ca", 0.6433, 0.1702, 0.9446], ["O", 0.0014, 0.4966, 0.5714], ["O", 0.4378, 0.051, 0.6184], ["O", 0.7888, 0.0774, 0.6693], ["O", 0.824, 0.162, 0.5704], ["O", 0.5048, 0.4981, 0.9687], ["O", 0.003, 0.8293, 0.9197], ["Ca", 0.1871, 0.8645, 0.7642], ["O", 0.1399, 0.7858, 0.7233], ["Y", 0.7982, 0.0799, 0.7109], ["Ca", 0.5725, 0.0088, 0.6479], ["Ca", 0.0721, 0.003, 0.82], ["O", 0.4882, 0.982, 0.5676], ["O", 0.0238, 0.2982, 0.6228], ["O", 0.4323, 0.9763, 0.7937], ["Y", 0.9509, 0.1058, 0.5977], ["O", 0.1768, 0.2171, 0.7232], ["O", 0.3237, 0.6617, 0.5704], ["Y", 0.395, 0.6503, 0.6576], ["Y", 0.1666, 0.472, 0.5946], ["O", 0.1323, 0.3263, 0.8605], ["O", 0.1569, 0.1047, 0.6188], ["Ca", 0.0868, 0.7069, 0.6675], ["O", 0.3467, 0.1694, 0.5686], ["O", 0.2263, 0.9204, 0.8374], ["O", 0.6101, 0.6701, 0.6646], ["Ca", 0.6136, 0.6631, 0.7081], ["Y", 0.2815, 0.768, 0.8182], ["Ca", 0.8386, 0.899, 0.9399], ["Y", 0.0225, 0.8585, 0.5952], ["O", 0.1282, 0.665, 0.7892], ["O", 0.3763, 0.2398, 0.6647], ["O", 0.1811, 0.3426, 0.9151], ["O", 0.9918, 0.4845, 0.9678], ["O", 0.2408, 0.0867, 0.8994], ["Y", 0.4187, 0.1145, 0.8232], ["Y", 0.4723, 0.164, 0.8915], ["O", 0.7339, 0.2524, 0.6291], ["O", 0.1728, 0.8403, 0.967], ["O", 0.3895, 0.6326, 0.7053], ["O", 0.8454, 0.6783, 0.5712], ["Y", 0.2268, 0.5267, 0.886], ["Ca", 0.82, 0.4524, 0.7154], ["O", 0.4142, 0.6387, 0.9118], ["O", 0.0666, 0.9106, 0.6716], ["O", 0.8431, 0.6668, 0.9662], ["Ca", 0.3992, 0.2557, 0.7086], ["O", 0.295, 0.6209, 0.8439], ["Y", 0.2117, 0.202, 0.7661], ["O", 0.6688, 0.8381, 0.5694], ["Ca", 0.8194, 0.4983, 0.5977], ["O", 0.6256, 0.4918, 0.6162], ["O", 0.1537, 0.3323, 0.9684], ["O", 0.3462, 0.4828, 0.6211], ["Ca", 0.474, 0.8312, 0.9401], ["O", 0.1361, 0.3446, 0.7834], ["Ca", 0.9939, 0.4353, 0.7762], ["Y", 0.6122, 0.6968, 0.6018], ["O", 0.0068, 0.0034, 0.5675], ["O", 0.1624, 0.3136, 0.5701], ["Ca", 0.0878, 0.8676, 0.8787], ["O", 0.6289, 0.3272, 0.9134], ["O", 0.5265, 0.013, 0.9085], ["O", 0.6727, 0.3429, 0.9696], ["O", 0.823, 0.8899, 0.7097], ["Ca", 0.696, 0.0578, 0.8804], ["Ca", 0.2421, 0.4002, 0.8232], ["Ca", 0.6287, 0.4553, 0.6592], ["O", 0.3231, 0.6558, 0.9673], ["Ca", 0.0533, 0.9446, 0.7137], ["O", 0.9819, 0.9721, 0.8599], ["Ca", 0.3659, 0.8272, 0.7112], ["Y", 0.9084, 0.3236, 0.6583], ["O", 0.8297, 0.1663, 0.9667], ["Y", 0.4138, 0.3356, 0.5967], ["O", 0.2952, 0.2169, 0.8124], ["O", 0.9257, 0.3149, 0.7069], ["O", 0.1363, 0.7844, 0.6234], ["O", 0.8678, 0.5015, 0.6705]]}, "definitions": "The barrier for holes is the channel's valence edge less the insulator's, and that for electrons is the insulator's conduction edge less the channel's. By our own rule, the glass's valence edge passes over one filled level for every 20 anions, which in oxides usually puts it 0.2 to 0.7 eV under the highest, and with nitrogen can put it further. Its conduction edge passes over up to as many empty levels that are spread over fewer than ten atoms.", "run_times": ["r²SCAN and HSE06 on the channel's crystal (8 atoms): 8 s on 16 vCPUs (Intel Xeon).", "melt, quench and vibrations of the glass with PET-MAD, 6 runs (108 atoms): 1,524 to 2,472 s each on 4 vCPUs (AMD EPYC).", "r²SCAN relaxation of the glass in the DFT code, 6 runs (108 atoms): 68 to 1,044 s each on 16 vCPUs (AMD EPYC, Intel Xeon).", "levels of the glass in the DFT code, once with HSE06 and twice with dielectric-dependent PBE0, 6 runs (108 atoms): 237 to 652 s each on 16 vCPUs (AMD EPYC, Intel Xeon).", "melt and quench of the insulator on the channel with PET-MAD, 10 runs (279 atoms): 643 to 1,444 s each on 16 vCPUs (AMD EPYC, Intel Xeon).", "r²SCAN relaxation of the stack in the DFT code, 10 runs (375 atoms): 232 to 498 s each on 16 vCPUs (AMD EPYC, Intel Xeon)."]}